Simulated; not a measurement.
{"formula": "BiCuOSe", "space_group": "P4/nmm", "property": "relaxed structure and ground state", "method": {"name": "rVV10", "program": "VASP 6.6.1", "in_general": "The crystal is relaxed with density functional theory in VASP, a plane-wave PAW code, using rVV10, a nonlocal van der Waals functional, with spin. DFT starts from a learned potential's guess (PET-MAD or PET-OMat) where that lies near the starting structure, and from the starting structure too where the guess goes far. A few collinear magnetic orders are tried wherever a moment survives, and the relaxation keeps the starting symmetry unless such an order lowers it. All this is at 0 K, for perfectly ordered crystals, without zero-point energy, spin–orbit coupling or a Hubbard U. VASP gives the energies, forces and stresses, and our own optimiser moves the atoms and the cell, with the stress corrected for the finite cutoff.", "caveats": ["Spin–orbit coupling, which is left out, may narrow or close this gap. In our tests on 266 insulators with bismuth, pooled over methods from PBE and r²SCAN to hybrids and G₀W₀, it took 0.45 eV off the gap in the median, and up to 1.7."]}, "values": {"volume_Å3_per_atom": 18.25, "density_g_per_cm3": 8.36, "formation_energy_eV_per_atom": -0.701, "band_gap_eV": 0.18, "least_direct_gap_eV": 0.23, "magnetic_order": "none"}, "structure": {"origin_choice": 2, "cell": {"a": 3.982, "c": 9.209}, "sites": [["Bi", "2c", 0.25, 0.25, 0.3612], ["Cu", "2a", 0.75, 0.25, 0], ["O", "2b", 0.75, 0.25, 0.5], ["Se", "2c", 0.25, 0.25, 0.8257]], "relaxed_in": "rVV10", "starting_structure": "a calculated one from the Materials Project", "before_relaxation": {"space_group": "P4/nmm", "origin_choice": 2, "cell": {"a": 3.95, "c": 9.068}, "sites": [["Bi", "2c", 0.25, 0.25, 0.3602], ["Cu", "2a", 0.75, 0.25, 0], ["O", "2b", 0.75, 0.25, 0.5], ["Se", "2c", 0.25, 0.25, 0.8272]]}}, "notes_on_the_results": {"notes": ["Relaxed BiCuOSe: space group P4/nmm, 8 atoms in the primitive cell, 18.25 Å³ per atom, 8.36 g/cm³", "Neighbours: Bi has 4 O at 2.37 Å and 4 Se at 3.30 Å. Cu has 4 Se at 2.56 Å and 4 Cu at 2.82 Å [CuSe₄ tetrahedron, angles 102 to 113°]. O has 4 Bi at 2.37 Å. Se has 4 Cu at 2.56 Å and 4 Bi at 3.30 Å. The shortest Bi–Bi distance is 3.80 Å and Bi–Cu 3.88 Å.", "The strongest bonds, judged by their lengths, form layers, but the longer bonds between those, of which the shortest is Bi–Se at 3.30 Å, add up to enough for the network to count as three-dimensional.", "Formation energy: −0.701 eV per atom, from rhombohedral Bi (space group R-3m), fcc Cu (space group Fm-3m), O₂ molecules and trigonal Se (space group P3_121).", "Magnetism: no moments survive from a start with parallel spins.", "Band gap (rVV10): 0.18 eV, indirect, from a point near k = (0.27, 0, 0.5) to Z. The least direct gap is 0.23 eV, at Z. Spin–orbit coupling, which is left out, may narrow or close this gap. In our tests on 266 insulators with bismuth, pooled over methods from PBE and r²SCAN to hybrids and G₀W₀, it took 0.45 eV off the gap in the median, and up to 1.7. Here k is in the reciprocal axes of the conventional cell."]}, "run_times": {"this_calculation": ["VASP, rVV10 single point, 2 runs (8 atoms): 27 s (32 k-points, spin-polarised, light settings) and 43 s (128 k-points) on 16 vCPUs (AMD EPYC).", "The learned potential PET-OMat, finite-difference Hessian to precondition DFT's relaxation, 2 runs (8 atoms): 7 s each on 4 vCPUs (Intel Xeon).", "VASP, rVV10 relaxation, 2 runs (8 atoms): 90 s (128 k-points, 3 steps) and 98 s (64 k-points, 4 steps) on 16 vCPUs (Intel Xeon).", "VASP, rVV10 single point with band energies (8 atoms, 128 k-points, bands at 142 k-points): 89 s on 16 vCPUs (Intel Xeon).", "Together these used 93 vCPU-minutes."]}}